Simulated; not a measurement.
{"formula": "CsLiN2H4S2O6", "space_group": "P-1", "property": "refractive index and optical absorption", "method": {"name": "r²SCAN by independent particles, moved to HSE06's gap, without excitons, local fields, phonons or spin–orbit coupling", "program": "dft", "known_error": "In our tests on 54 crystals with direct gaps over 1.2 eV, it missed the refractive index measured below the gap by 3% on average, while Abbe numbers were about a quarter too high, and absorption near the edge was often only half the measured."}, "notes": ["The onsets share the error of HSE06's gap. In our tests on 19 crystals other than halides to which it gave over 6 eV, HSE06 missed the measured gap, mostly an edge of absorption, by 0.65 eV on average, and was usually too narrow.", "The remaining notes are on the crystal's structure and ground state.", "The gap in r²SCAN is typically 20 to 30% too narrow, by our tests."], "structure": {"cell": {"a": 5.524, "b": 7.889, "c": 9.917, "alpha": 75.34, "beta": 76.34, "gamma": 87.4}, "sites": [["Cs", "2i", 0.1919, 0.2514, 0.0885], ["Li", "2i", 0.3537, 0.1123, 0.7092], ["N", "2i", 0.1352, 0.605, 0.3489], ["N", "2i", 0.1507, 0.8444, 0.5512], ["H", "2i", 0.0224, 0.4655, 0.6391], ["H", "2i", 0.1099, 0.7731, 0.4857], ["H", "2i", 0.1926, 0.9708, 0.4945], ["H", "2i", 0.2827, 0.5244, 0.3606], ["S", "2i", 0.1976, 0.7429, 0.1882], ["S", "2i", 0.3941, 0.7595, 0.6127], ["O", "2i", 0.0237, 0.1481, 0.8138], ["O", "2i", 0.2439, 0.6482, 0.0764], ["O", "2i", 0.3234, 0.5784, 0.6866], ["O", "2i", 0.3858, 0.2271, 0.507], ["O", "2i", 0.4173, 0.8417, 0.1849], ["O", "2i", 0.4265, 0.867, 0.708]], "relaxed_in": "r²SCAN", "starting_structure": "a measured one from the Crystallography Open Database"}, "values": {"refractive_index_at_long_wavelengths": 1.55, "electronic_permittivity": 2.42, "refractive_index_at_589_nm": 1.57, "refractive_index_at_589_nm_by_polarisation": {"at 46° from c": 1.55, "at 25° from a": 1.57, "at 31° from b": 1.57}, "birefringence_at_long_wavelengths": 0.02, "birefringence_at_589_nm": 0.02, "abbe_number": 78, "onset_of_direct_absorption_at_1_per_μm_eV": 7.95, "onset_above_band_gap_eV": 0.68, "onset_of_direct_absorption_at_10_per_μm_eV": 9.05, "direct_absorption_at_589_nm_per_μm": 0, "efficiency_of_an_ideal_solar_cell_0.5_μm_thick_by_direct_absorption_percent": 0.0}, "ground_state": {"method": "r²SCAN", "program": "dft", "energy_above_hull_meV_per_atom": 73, "magnetic_order": "none"}, "notes_on_the_results": {"notes": ["Every transition is moved up by 1.10 eV, which makes the least direct gap 7.30 eV, as in HSE06. The band gap in HSE06 is 7.27 eV, and without phonons nothing is absorbed between the two.", "The transition across r²SCAN's least direct gap, at Γ, is forbidden or nearly so: its Kane energy 2|p|²/m is under 0.01 eV. The first transition at that point whose mean Kane energy is 1 eV or more lies 1.64 eV higher.", "Direct absorption that is under 1 per μm, but can still matter in a thick piece, begins at the least direct gap of 7.30 eV.", "Some polarisation reaches 1 per μm at 7.57 eV, and at 8.64 eV all of them do, a spread of 1.08 eV. The first polarisation lies at 49° from c and the last at 28° from b, 81° apart.", "Up to 14 eV, the mean ε₂, smoothed, has a peak of 2.9 at 11.1 eV."]}, "run_times": {"this_property": ["HSE06 single point with band energies (32 atoms, 18 k-points, bands at 6 k-points): 29 s on 16 vCPUs (AMD EPYC).", "r²SCAN single point with independent-particle optics, 2 runs (32 atoms, 54 k-points): 18 s (1 k-point for the optics, 63 empty bands) and 4.4 min (96 empty bands) on 16 vCPUs (AMD EPYC).", "Together these used 83 vCPU-minutes."]}}